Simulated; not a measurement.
{"material": "amorphous Al₆₁Mg₁₇B₁₄Ti₈ oxide", "nominal_atomic_percent": {"Al": 24.85, "B": 5.7, "Mg": 6.92, "O": 59.27, "Ti": 3.26}, "how_its_cells_were_made": "The learned potential PET-MAD-S 1.6 cooled 6 melts of about 98 atoms (starting temperature 3300 to 3700 K) at 91 to 100 K/ps, with its pressure corrected to DFT's, to 45% of their starting temperature, and then to 300 K in a few ps. VASP, in r²SCAN+rVV10 without spin, then relaxed each glass's atoms and volume at 0 K. Springs kept the hot anions from pairing. So fast a quench leaves more disorder than a real glass has, and the composition may really crystallise or unmix.", "cell": "Number 4 of 6. One cell's values scatter about the glass's.", "atoms_in_the_cell": {"Al": 25, "B": 5, "Mg": 7, "O": 60, "Ti": 4}, "structure": {"method": "A learned potential's quench, last relaxed in r²SCAN+rVV10 by our DFT code.", "cubic_cell_side_angstrom": 10.274, "positions_angstrom": {"Al": [[0.09, 1.65, 8.62], [8.56, 1.47, 4.99], [0.47, 6.02, 6.37], [1.9, 7.37, 9.52], [3.6, 3.26, 2.79], [6.93, 0.69, 2.42], [7.72, 9.53, 9.04], [5.89, 2.49, 4.96], [1.82, 3.55, 6.86], [9.81, 1.29, 2.69], [3.49, 3.7, 9.44], [8.91, 6.95, 0.1], [8.06, 4.62, 5.46], [9.91, 4.95, 8.56], [0.55, 3.98, 3.94], [7.4, 1.99, 7.57], [1.72, 9.31, 2.04], [4.12, 5.93, 1.13], [4.85, 1.52, 0.46], [1.26, 5.03, 0.98], [8.19, 2.26, 0.51], [1.57, 2.16, 1.12], [4.96, 1.04, 7.92], [4.34, 9.01, 1.34], [5.38, 5.47, 4.04]], "B": [[1.31, 1.02, 6.12], [7.38, 9.35, 6.34], [3.52, 6.74, 5.12], [7.25, 7.38, 4.66], [0.17, 8.97, 9.07]], "Mg": [[5.1, 8.69, 4.05], [8.98, 4.59, 1.83], [2.75, 10.18, 9.43], [6.93, 7.8, 1.87], [7.5, 6.67, 7.43], [2.63, 9.04, 6.77], [10.26, 9.06, 4.65]], "O": [[4.73, 4.76, 10.18], [5.94, 9.51, 2.4], [0.1, 7.89, 9.96], [0.64, 5.3, 2.59], [6.59, 0.6, 8.62], [7.35, 6.32, 5.59], [2.12, 3.7, 0.27], [6.24, 6.98, 3.64], [6.71, 8.69, 5.31], [8.58, 6.55, 1.79], [3.55, 2.08, 1.48], [8.17, 5.91, 9.1], [1.26, 4.6, 5.55], [1.39, 8.92, 8.41], [1.37, 1.28, 9.79], [0.59, 8.25, 2.82], [6.39, 1.82, 1.15], [4.28, 10.09, 5.19], [4.32, 2.3, 4.1], [6.73, 3.5, 8.38], [7.57, 3.99, 0.62], [7.68, 8.31, 0.03], [1.89, 3.18, 3.01], [4.55, 10.16, 0.08], [4.35, 2.21, 9.18], [1.13, 0.69, 2.16], [9.16, 4.96, 4.08], [9.85, 2.48, 4.08], [3.64, 0.0, 7.73], [9.5, 9.92, 8.94], [5.7, 1.94, 6.61], [7.0, 1.52, 3.97], [0.32, 7.23, 5.18], [0.56, 3.39, 8.11], [8.49, 0.78, 1.58], [5.75, 5.98, 7.97], [9.18, 5.24, 6.87], [2.95, 7.22, 6.28], [0.93, 6.17, 8.09], [7.88, 0.35, 6.32], [6.42, 4.15, 4.59], [9.93, 2.76, 1.38], [3.33, 9.72, 2.8], [2.49, 8.76, 0.58], [2.22, 2.05, 5.96], [8.69, 2.07, 9.05], [3.62, 7.35, 3.96], [10.08, 5.27, 0.06], [7.58, 8.61, 7.5], [8.12, 2.86, 6.1], [1.61, 10.17, 5.31], [4.38, 4.86, 2.62], [8.43, 7.82, 3.99], [2.44, 6.24, 0.63], [9.25, 0.18, 3.99], [0.29, 1.0, 6.95], [4.26, 5.58, 5.43], [3.48, 7.15, 8.75], [5.01, 7.38, 1.23], [3.17, 4.3, 7.8]], "Ti": [[6.61, 4.76, 9.48], [9.83, 6.8, 3.37], [3.2, 0.7, 4.28], [4.04, 6.03, 7.52]]}}, "density": {"method": "The volume that VASP's r²SCAN+rVV10 gave after the learned potential's quench.", "known_error": "It was 4% from the measured density (root mean square) in 45 oxide glasses and dense films.", "g_per_cm3": 3.14}, "thermal_conductivity": {"method": "Calculated by the harmonic theory of Allen and Feldman, in r²SCAN+rVV10 without spin, by our plane-wave PAW DFT code. That relaxed the cell's atoms again at its volume, to 0.003 eV/Å, and found its force constants by perturbation theory, at 500 eV and Γ. They were interpolated to 4×4×4 wavevectors, with the long-ranged forces of the Born charges. A mode's diffusivity sums its couplings to the others by the heat flux, and we gave that sum's delta function a Gaussian's standard deviation of 1.5 meV, which is four spacings of the lower half of the modes. The modes have Bose–Einstein statistics, and the structure is frozen at every temperature. Anharmonicity, the long free paths of sound waves, any electrons' heat and a film's interfaces are left out.", "known_error": "It usually reads low, and it failed its check on films. For about 55 bulk oxide glasses at room temperature, it gave a median 0.8 of the measured value, and 0.65 to 1.1 for eight in ten. About a quarter of those were measured as diffusivities, which we multiplied by our own heat capacities. For 19 oxide and nitride films the median was 0.8 too, but that range was 0.5 to 1.6, and it predicted the changes between one laboratory's films no better than assuming none. In–Zn and In–Ga–Zn oxides read 0.45 to 0.75, and no oxide of Hf or Zr could be checked. Other temperatures are nearly unchecked, and the cold values can be much lower still, as Si₃N₄'s was at 100 K.", "at_300_k_w_per_m_k": 1.34, "along_x_y_and_z_at_300_k_w_per_m_k": [1.27, 1.43, 1.33], "by_temperature_w_per_m_k": {"100 K": 0.542, "150 K": 0.842, "200 K": 1.06, "250 K": 1.23, "300 K": 1.34, "400 K": 1.49, "500 K": 1.57, "600 K": 1.62}}, "dielectric_response": {"method": "Perturbation theory in r²SCAN+rVV10 by our DFT code, on a shifted 2×2×2 mesh, with the ions' part from the harmonic modes at Γ. One soft mode can dominate that part in a cell.", "known_error": "These weren't themselves checked against measurements. In 356 oxide cells both constants were a median 2% above those of a method in VASP, whose static constant erred by about 25% against measured oxides. That one was 1.6 to 1.8 times too high for five of nine films with much La or Zr, and only 0.4 to 0.6 of the four highest measured constants, those of Nb₂O₅, SrTa₂O₆, LaLuO₃ and a bismuth borate.", "electronic_dielectric_constant": 3.0, "static_dielectric_constant": 10.3, "mean_born_charges_e": {"Al": 2.84, "B": 2.14, "Mg": 2.03, "O": -1.86, "Ti": 3.96}}, "run_times": ["r²SCAN+rVV10 relaxation, perturbation theory with a field and Allen–Feldman sums in our DFT code (101 atoms): 394 s on 16 vCPUs (AMD EPYC)."]}